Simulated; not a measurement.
{"formula": "Mn5Al2SiB2", "space_group": "P4/mbm", "property": "Bader charges", "method": {"name": "r²SCAN, with Bader's analysis of the density", "program": "our DFT code", "known_error": "In our tests on over 100 crystals, our DFT code's and VASP's mean charges of an element differed by 0.01 e in the median, and by about 0.3 e at most, in perchlorates, where our DFT code's match a calculation with all the electrons."}, "notes": ["Sites are numbered by element in the order of the structure's list, and are given only where an element's atoms differ by 0.05 e or more.", "A Bader charge is not an oxidation state: in a salt it's usually smaller, and in an alloy it also counts how the atoms share the space.", "Our own script averages the atoms' charges, and gives any maximum of the density on a bond between two like atoms of a non-metal or metalloid to those atoms.", "Electrons between the atoms, as in an electride, count as an atom's unless the density has a maximum there.", "The remaining notes are on the crystal's structure and ground state.", "r²SCAN can give a metal moments that are too large, or that the real one lacks, and can choose the wrong order."], "values": {"mean_charges_e": {"Mn": -0.12, "Al": 1.69, "Si": -0.32, "B": -1.24}, "charges_of_unlike_sites_e": {"Mn1": -0.26, "Mn2": -0.08}, "mean_basin_volumes_Å3": {"Mn": 12.0, "Al": 6.9, "Si": 12.9, "B": 10.2}}, "structure": {"cell": {"a": 8.757, "c": 2.789}, "sites": [["Mn", "2c", 0, 0.5, 0.5], ["Mn", "8j", 0.0649, 0.2111, 0.5], ["Al", "4g", 0.1785, 0.6785, 0], ["Si", "2a", 0, 0, 0], ["B", "4g", 0.3724, 0.8724, 0]], "relaxed_in": "r²SCAN", "starting_structure": "a calculated one from the Alexandria database"}, "ground_state": {"method": "r²SCAN", "program": "our DFT code", "energy_above_hull_meV_per_atom": 130, "magnetic_order": "ferromagnetic"}, "run_times": {"this_property": ["Our DFT code, r²SCAN single point with Bader charges (20 atoms, 384 k-points, spin-polarised): 36 s on 16 vCPUs (AMD EPYC)."]}}